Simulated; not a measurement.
{"material": "A free film of tetragonal (P4₂/nmc) HfO2 with (101) faces, 3 layers of cations thick, with its lattice free, bare", "series": ["A free film of tetragonal (P4₂/nmc) HfO2 with (101) faces, 3 layers of cations thick, bare. What changes is the strain.", "A free film of tetragonal (P4₂/nmc) HfO2 with (101) faces, with its lattice free, bare. What changes is the thickness.", "A free film of HfO2 with faces that come from the fluorite cube's {111}, 3 layers of cations thick, with its lattice free, bare. What changes is the phase and its face.", "A free film of a compound in the phase tetragonal (P4₂/nmc) with (101) faces, 3 layers of cations thick, with its lattice free, bare. What changes is the compound."], "method": "Plane-wave PAW DFT in VASP 6.6.1, with static nuclei and a 600 eV cutoff, on a neutral periodic film of Hf12O24 with 14 Å of vacuum and a dipole correction. It was cut from the crystal's r²SCAN+rVV10 structure (indexed on a cell of 3.565, 3.565 and 5.157 Å at 90.0°, 90.0° and 90.0°), with a face of 7.131 × 7.212 Å at 60.4°. Energies are on a 1×2 k-mesh that is shifted off Γ. Levels are on a 2×2 one with Γ, which can miss a band's edge, and so are HSE06's energies, as differences from r²SCAN+rVV10's. One-shot HSE06 is HSE06's energy and levels on r²SCAN+rVV10's orbitals, without self-consistency. There is no vibrational energy, substrate or electrode. It began as the film that was found at that lattice with the help of the learned potential PET-MAD, whose search is in its own record, and r²SCAN+rVV10 then relaxed its atoms and its face's cell, with steps from PET-MAD. Areas are those before that, and its bonds are compared with the crystal's with that strain undone. That ended out of its phase, so it also freed 1 other form from that lattice. This one ended lowest, and came from the first start. Every atom was free, with no symmetry. The other functionals' values are single points on that structure and on its crystal's. By our own marks, a film keeps its phase if at most a twentieth of its middle layers' bonds break, as few are new, and as vectors they lie within 0.3 Å of the crystal's on average, and keep 40% of the differences between their lengths. A bond that moves by over 1.2 Å counts as broken.", "known_errors": ["r²SCAN+rVV10's bare surface energies, as means over Wulff shapes, against 17 measured on oxides, nearly all by calorimetry on powders: 28% off on average (our mark is 25%), and 7 are too large in size; the changes between them are 79% off (mark 50%), and 37 of 49 go the right way. This missed our marks. The measurements disagree too: monoclinic ZrO2 has 3.45 J/m² by its heat of solution (Radha et al., 2009), and 1.93 by that of adsorbing water (Drazin and Castro, 2015).", "r²SCAN+rVV10's shifts of the outer atoms, against 18 from diffraction on TiO2, Al2O3, MgO and ZnO: 64% off on average (our mark is 40%), and 12 are too large in size; 16 of 18 have the right sign. This missed our marks.", "The crystals' ionisation energies in HSE06, one-shot or self-consistent, against 9 from photoemission on oxides and GaN: 7% off on average (our mark is 10%), and 3 are too large in size; the changes between them are 71% off (mark 50%), and 24 of 27 go the right way. This missed our marks.", "A search with twice the effort, from another seed, found a lower form, by over 0.02 J/m², in 0 of 40 bare films that keep their phase. The largest gain was 0.00 J/m², or 0% of their mean surface energy.", "The records give the forms so found, but a film with no such start may have missed as much.", "In PBEsol, Quantum ESPRESSO's energies for each area differ from VASP's by 1.1% on average, in 82 of our bare films.", "On average over the 348 of our bare HfO2 films that had both, one-shot HSE06 differs from self-consistent HSE06 by 0.3% in the energy for each area, +0.05 eV (+0.6%) in the ionisation energy and +0.13 eV (+2.5%) in the gap.", "Another code, our DFT code, with its own PAW files, puts the polar, antipolar and tetragonal crystals' r²SCAN+rVV10 energies over the monoclinic's within 2.1 meV per cation of VASP's, and within 3.5%."], "doubts": ["Some of these results are doubtful; see the notes after them."], "thickness_at_the_crystal's_density_nm": 0.88, "energies": {"about": "The film's energy over that of its crystal, for the area of its two faces, so it's their mean.", "excess_energy_J_per_m2": {"r²SCAN+rVV10": 1.249, "r²SCAN": 1.052, "PBEsol": 0.961, "LDA": 1.097, "one-shot HSE06": 0.928, "HSE06": 0.927, "spread_as_percent_of_the_main_value": 26}, "the_compound's_usual_phase": "monoclinic (P2₁/c)", "the_film's_energy_over_that_phase's_crystal_meV_per_cation": {"r²SCAN+rVV10": 708.8, "r²SCAN": 636.8, "PBEsol": 581.5, "LDA": 624.7, "one-shot HSE06": 587.1, "HSE06": 585.9}, "its_own_crystal's_part_of_that_meV_per_cation": {"r²SCAN+rVV10": 127.8, "r²SCAN": 147.5, "PBEsol": 134.8, "LDA": 114.6, "one-shot HSE06": 155.5, "HSE06": 154.7}}, "r²SCAN+rVV10_stress": {"principal_strains_percent": [-3.82, -5.2], "energy_gained_by_freeing_the_lattice_meV_per_cation": 136.5}, "levels_eV": {"the_top's_vacuum_over_the_bottom's": {"r²SCAN+rVV10": 0.0, "r²SCAN": 0.0, "PBEsol": 0.0, "LDA": 0.0, "HSE06": 0.0}, "about_the_edges": "Against the vacuum beside each face. The film's own edges are its last filled and first empty levels, wherever in the film they lie.", "the_film's_own_edges": {"r²SCAN+rVV10": {"top": {"ionisation_energy": 7.65, "electron_affinity": 2.82}, "bottom": {"ionisation_energy": 7.65, "electron_affinity": 2.82}, "gap": 4.83}, "one-shot HSE06": {"top": {"ionisation_energy": 8.37, "electron_affinity": 2.35}, "bottom": {"ionisation_energy": 8.37, "electron_affinity": 2.35}, "gap": 6.02}, "HSE06": {"top": {"ionisation_energy": 8.34, "electron_affinity": 2.42}, "bottom": {"ionisation_energy": 8.34, "electron_affinity": 2.42}, "gap": 5.92}}}, "r²SCAN+rVV10_structure": {"about": "Coordinations are Hoppe's effective ones, with their weighted bond lengths. An anion's charge is Bader's, with its hydrogens'. A face's anions are those down to 1.2 Å under its outer layer of cations.", "space_group_within_0.05_A": "P2_1/m", "its_cut_leaves_two_like_faces": true, "the_crystal": {"coordination": 6.8, "bond_A": 2.143, "bader_charge_e": 2.68, "anions": ["8 O on 4 cations at 2.21 Å, -1.34 e"]}, "layers_of_cations_from_the_top": {"coordination": [6.9, 7.9, 6.9], "bond_A": [2.155, 2.154, 2.155], "bader_charge_e": [2.68, 2.69, 2.68]}, "spacings_between_them_A": [3.021, 3.021], "their_changes_from_the_crystal's_percent": [3.0, 3.0], "each_face's_anions_and_any_foreign_ones_inside": {"top": ["4 O on 3 cations at 2.16 Å, -1.34 e", "4 O on 4 cations at 2.16 Å, -1.35 e"], "bottom": ["4 O on 3 cations at 2.16 Å, -1.34 e", "4 O on 4 cations at 2.16 Å, -1.35 e"]}, "cell_A": [[6.858, 0.003, 0.0], [3.431, 5.945, 0.0], [0.0, 0.0, 21.8]], "fractional_positions": {"O": "0.6306 0.2353 0.6786; 0.1306 0.2353 0.6786; 0.6334 0.7296 0.6777; 0.1334 0.7296 0.6777; 0.2970 0.9024 0.6031; 0.7970 0.9024 0.6031; 0.3004 0.3957 0.6015; 0.8004 0.3957 0.6015; 0.9630 0.5698 0.5374; 0.4630 0.5698 0.5374; 0.9669 0.0619 0.5358; 0.4669 0.0620 0.5358; 0.6298 0.2363 0.4642; 0.1298 0.2363 0.4642; 0.6338 0.7284 0.4626; 0.1338 0.7284 0.4626; 0.2964 0.9026 0.3985; 0.7964 0.9026 0.3985; 0.2998 0.3958 0.3969; 0.7997 0.3958 0.3969; 0.9634 0.5686 0.3223; 0.4633 0.5686 0.3223; 0.9662 0.0629 0.3214; 0.4661 0.0630 0.3214", "Hf": "0.4650 0.0661 0.6386; 0.9650 0.0661 0.6386; 0.9652 0.5657 0.6385; 0.4652 0.5657 0.6385; 0.7983 0.3992 0.5004; 0.2983 0.3992 0.5004; 0.7984 0.8990 0.4996; 0.2984 0.8990 0.4996; 0.1315 0.7325 0.3615; 0.6315 0.7325 0.3615; 0.1317 0.2321 0.3614; 0.6317 0.2321 0.3614"}}, "notes_on_the_results": {"doubts": ["This film has left the phase that it was cut from, so its values are those of what it became, and its energy for each area isn't that phase's surface energy. "]}, "run_times": ["a crystal's r²SCAN+rVV10 relaxation in VASP, with steps from PET-MAD, 6 runs (12 atoms): 264 to 519 s each on 8 vCPUs (AMD EPYC).", "a search of the faces with the learned potential PET-MAD, 2 runs (36 atoms): 202 to 323 s each on 16 vCPUs (AMD EPYC, Intel Xeon).", "a film's r²SCAN+rVV10 relaxation in VASP, with steps from PET-MAD, 4 runs (36 atoms): 511 to 1,284 s each on 16 vCPUs (AMD EPYC, Intel Xeon).", "relaxations with the learned potential PET-MAD (36 atoms): 52 s on 8 vCPUs (AMD EPYC).", "a film's single points in VASP, in r²SCAN+rVV10, r²SCAN, PBEsol and the LDA, with Bader's charges by critic2 (36 atoms): 407 s on 16 vCPUs (AMD EPYC).", "a film's one-shot HSE06 single point in VASP, after one in r²SCAN+rVV10 (36 atoms): 420 s on 16 vCPUs (Intel Xeon).", "a film's HSE06 single point in VASP, after one in r²SCAN+rVV10 (36 atoms): 1,984 s on 32 vCPUs (AMD EPYC).", "a crystal's single points in VASP, in r²SCAN+rVV10, r²SCAN, PBEsol and the LDA, with Bader's charges by critic2, 2 runs (12 atoms): 244 to 288 s each on 8 vCPUs (AMD EPYC).", "a crystal's one-shot HSE06 single point in VASP, after one in r²SCAN+rVV10, 3 runs (12 atoms): 135 to 234 s each on 8 vCPUs (AMD EPYC).", "a crystal's HSE06 single point in VASP, after one in r²SCAN+rVV10, 3 runs (12 atoms): 583 to 1,363 s each on 32 vCPUs (AMD EPYC).", "a crystal's r²SCAN+rVV10 relaxation in VASP, with steps from PET-MAD, 3 runs (12 to 24 atoms): 415 to 482 s each on 16 vCPUs (AMD EPYC).", "a crystal's single points in VASP, in r²SCAN+rVV10, r²SCAN, PBEsol and the LDA, with Bader's charges by critic2 (12 atoms): 176 s on 16 vCPUs (AMD EPYC)."]}